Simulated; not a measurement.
{"formula": "WFeB2", "space_group": "Pnma", "property": "relaxed structure and formation energy", "method": {"name": "r²SCAN", "program": "our DFT code", "known_error": "On magnetic metals in our tests, it missed measured formation enthalpies by 0.08 eV per atom and volumes by 2% on average. Its competing phases and elements may have used any of our builds. Put on one zero, their energies agreed within 0.13 meV per atom in nine of ten, but about one magnetic run in fifty ended in another state."}, "notes": ["A learned potential took the relaxation's first steps, and DFT finished it. No distortion of lower symmetry was looked for, except any that an order of spins or orbitals brings, so the crystal may be unstable against one.", "The values with spin–orbit coupling rest on a further run, with no atom moved and the spins started along c. All the others leave it out. In our tests on six compounds, our DFT code and VASP differed by 0.01 eV per atom on average in the coupling's effect on the formation energy.", "The hull is built from a list of measured and predicted phases of these elements, in the same method. Most of those were relaxed by a learned potential and then loosely by DFT, which in a few left the potential's cell as it was.", "In our tests the cohesive energies of 22 transition metals missed by 0.4 eV per atom on average, and a compound carries its elements' errors in proportion.", "The states at the Fermi level are averaged over about 0.1 eV.", "A label such as B1 counts that element's sites, in the structure's order.", "The formation energy is relative to bcc W, ferromagnetic bcc Fe and α-rhombohedral B.", "Our list of phases has no other structure of this formula, so none was compared.", "r²SCAN puts the magnetic metals Cr, Fe and Co too low in energy beside many of their compounds, so one that has been made can seem unstable, most of all where that element is among its competing phases. In our tests, the formation energies of CoSb, Co₂P, Zr₂Co, HfCo₂, FeGe, FeSi and Cr₃Si lay about 0.1 to 0.2 eV per atom above measured ones, but those of Pt's alloys with Cr or Fe (CrPt₃, FePt, FePt₃ and Fe₃Pt) lay about as far below.", "r²SCAN can give a metal moments that are too large, or that the real one lacks, and can choose the wrong order."], "values": {"formation_energy_eV_per_atom": -0.243, "energy_above_hull_meV_per_atom": 95, "cohesive_energy_eV_per_atom": 6.5, "band_gap_eV": 0.0, "states_at_fermi_level_per_eV_per_atom": 0.38, "unenhanced_sommerfeld_coefficient_mJ_per_K2_per_mol_of_atoms": 0.9, "density_g_per_cm3": 11.74, "volume_Å3_per_atom": 9.24, "magnetic_order": "antiferromagnetic", "kind_of_order_is_decided_in_this_method": true, "net_moment_μB_per_formula_unit": 0.0, "formation_energy_with_spin_orbit_eV_per_atom": -0.229, "band_gap_with_spin_orbit_eV": 0.0, "states_at_fermi_level_with_spin_orbit_per_eV_per_atom": 0.39, "dimensions_of_bonding": 3, "is_polar": false, "nearest_neighbours_Å": {"B–B": 1.77, "Fe–B": 2.02, "W–B": 2.35}, "neighbours": {"W": "9 B at 2.35 to 2.55 Å, 5 Fe (2 at 2.71, 2 at 2.74 and 1 at 2.90 Å) and 4 W (2 at 2.98 and 2 at 3.01 Å)", "Fe": "5 B at 2.02 to 2.21 Å, 2 Fe at 2.38 Å and 5 W (2 at 2.71, 2 at 2.74 and 1 at 2.90 Å)", "B1": "2 B at 1.77 Å (116° apart), 2 Fe at 2.02 and 2.05 Å and 5 W (2 at 2.37, 1 at 2.42 and 2 at 2.55 Å)", "B2": "2 B at 1.77 Å (116° apart), 3 Fe (2 at 2.10 and 1 at 2.21 Å) and 4 W (2 at 2.35, 1 at 2.37 and 1 at 2.50 Å)"}, "lowest_mixture_of_other_formulas": [{"formula": "W2FeB2", "space_group": "P4/mbm", "share_of_atoms": 0.417, "formation_energy_eV_per_atom": -0.378, "structure_is_from": "the Materials Project"}, {"formula": "FeB", "space_group": "Cmcm", "share_of_atoms": 0.333, "formation_energy_eV_per_atom": -0.265, "structure_is_from": "the Materials Project"}, {"formula": "WB2", "space_group": "P6_3/mmc", "share_of_atoms": 0.25, "formation_energy_eV_per_atom": -0.367, "structure_is_from": "our own calculations"}], "energy_above_that_mixture_meV_per_atom": 95}, "structure": {"cell": {"a": 6.062, "b": 3.008, "c": 8.111}, "sites": [["W", "4c", 0.1322, 0.25, 0.124], ["Fe", "4c", 0.4904, 0.25, 0.8861], ["B", "4c", 0.1619, 0.25, 0.8267], ["B", "4c", 0.2465, 0.25, 0.4202]], "relaxed_in": "r²SCAN", "before_relaxation": {"source": "a calculated one from the Alexandria database", "space_group": "Pnma", "cell": {"a": 6.031, "b": 3.036, "c": 8.129}, "sites": [["W", "4c", 0.1312, 0.25, 0.1245], ["Fe", "4c", 0.4904, 0.25, 0.8844], ["B", "4c", 0.1634, 0.25, 0.8258], ["B", "4c", 0.2404, 0.25, 0.4207]]}}, "run_times": {"relaxation_and_ground_state": ["The learned potential PET-OMat, first guess at the structure, which DFT may not use (16 atoms): 9 s on 4 vCPUs (AMD EPYC).", "Our DFT code, r²SCAN single point, 2 runs (16 atoms): 12 s (300 k-points, light settings) and 13 s (60 k-points, spin-polarised) on 4 vCPUs (Intel Xeon).", "Our DFT code, r²SCAN single point, 22 runs (spin-polarised): from 10 s (16 atoms, 270 k-points, light settings) to 40 s (32 atoms, 160 k-points, light settings) on 16 vCPUs (Intel Xeon), summing to 8.4 min.", "Our DFT code, r²SCAN relaxation, 3 runs (16 atoms, spin-polarised): from 16 s (270 k-points, 7 steps) to 42 s (264 k-points, 6 steps) on 16 vCPUs (Intel Xeon), summing to 89 s.", "Our DFT code, r²SCAN single point with band energies (16 atoms, 576 k-points, bands at 390 k-points, spin-polarised): 65 s on 16 vCPUs (Intel Xeon).", "Our DFT code, r²SCAN single point with density of states (16 atoms, 180 k-points, 1,440-point k-mesh for the density of states, spin-polarised): 38 s on 16 vCPUs (Intel Xeon).", "Our DFT code, r²SCAN+SOC single point with density of states (16 atoms, 180 k-points, 1,440-point k-mesh for the density of states): 87 s on 16 vCPUs (Intel Xeon).", "Together these used 3.5 vCPU-hours."]}}